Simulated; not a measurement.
{"formula": "RbZnNpS3", "space_group": "Cmcm", "property": "refractive index and optical absorption", "method": {"name": "r²SCAN+rVV10 by independent particles, moved to HSE06's gap, without excitons, local fields, phonons or spin–orbit coupling", "program": "dft", "known_error": "We have no test on magnets, and in our tests on 54 other crystals with direct gaps over 1.2 eV, it missed the refractive index measured below the gap by 3% on average."}, "notes": ["In a magnet one shift for all transitions is crude, and those within an ion's own shell, which colour many such crystals, are missing. With Np, spin–orbit coupling could lower the edge by anything from almost nothing to about 1.2 eV, and no value from this spectrum is corrected for that. If p, d or f levels of Np form a band edge, spin–orbit coupling mixes them, which can brighten a weak or forbidden transition, though not one that parity forbids, and can shrink the spread between polarisations. r²SCAN+rVV10 misplaces the f levels of Np, so the transitions from or to them are unreliable.", "Spin–orbit coupling, which is left out, splits a partly filled f shell, and may change the gap and this spectrum markedly.", "The onsets share the error of HSE06's gap. We have no test on such magnets, and in our tests on four magnetic dioxides of actinides HSE06 missed the measured gap by 0.3 eV on average.", "The remaining notes are on the crystal's structure and ground state.", "A partly filled 5f shell has several states in r²SCAN, and a calculation can end in one that is up to 0.1 eV per atom above the lowest, with another gap and another ranking of the magnetic orders.", "The ground state's moments on neptunium are the spins alone, without the orbital moments that spin–orbit coupling brings. The real moments on neptunium, and their order, may be quite different, or they may vanish.", "r²SCAN puts the filled 5f levels of neptunium too high and the empty ones too low, so the real gap may be much wider than r²SCAN's.", "With spin–orbit coupling a gap in r²SCAN+rVV10 is usually too narrow, so it needn't be nearer the real one than the gap without.", "r²SCAN+rVV10 can choose the wrong magnetic order, or give one to a crystal that really has none."], "caution": "Some of these results are doubtful; see the notes after them.", "structure": {"cell": {"a": 4.071, "b": 14.415, "c": 10.798}, "sites": [["Rb", "4c", 0, 0.2594, 0.25], ["Zn", "4c", 0, 0.5406, 0.25], ["Np", "4a", 0, 0, 0], ["S", "4c", 0, 0.9436, 0.25], ["S", "8f", 0, 0.376, 0.5689]], "relaxed_in": "r²SCAN+rVV10", "starting_structure": "a calculated one from the Alexandria database"}, "values": {"refractive_index_at_long_wavelengths": 2.23, "electronic_permittivity": 4.98, "refractive_index_at_589_nm": 2.4, "refractive_index_at_589_nm_by_polarisation": {"along a": 2.53, "along b": 2.18, "along c": 2.49}, "birefringence_at_long_wavelengths": 0.215, "birefringence_at_589_nm": 0.347, "abbe_number": null, "onset_of_direct_absorption_at_1_per_μm_eV": 2.5, "onset_above_band_gap_eV": 0.18, "onset_of_direct_absorption_at_10_per_μm_eV": 2.77, "direct_absorption_at_589_nm_per_μm": 0, "efficiency_of_an_ideal_solar_cell_0.5_μm_thick_by_direct_absorption_percent": 11.9}, "ground_state": {"method": "r²SCAN+rVV10", "program": "dft", "energy_above_hull_meV_per_atom": 17, "magnetic_order": "antiferromagnetic"}, "notes_on_the_results": {"notes": ["Every transition is moved up by 1.03 eV, which makes the least direct gap 2.34 eV, as in HSE06. That is also its band gap, to within 0.02 eV.", "The transition across r²SCAN+rVV10's least direct gap is weak: its Kane energy 2|p|²/m is 0.02 eV, as a mean over polarisations (0.00 along a, 0.00 along b and 0.05 along c). The first transition at that point whose mean Kane energy is 1 eV or more lies 2.20 eV higher.", "Some polarisation reaches 1 per μm at 2.49 eV, and at 2.70 eV all of them do, a spread of 0.21 eV. By axis, it is first reached at 2.49 eV along a, 2.70 eV along b and 2.52 eV along c.", "Up to 9 eV, the mean ε₂, smoothed by 0.1 eV, has peaks of 2.8 at 3.2 eV and 6.6 at 6.6 eV.", "The mean index rises by 0.3575 from 656 to 486 nm, for an Abbe number of 3.9, which doesn't count, since the crystal absorbs at or near those wavelengths.", "Sunlight (AM1.5G) offers 8.5 mA/cm² above the band gap of 2.33 eV, of which a film 500 nm thick on a mirror, with no reflection at its front, absorbs 6.4. With only the radiative loss of a perfect absorber with that gap, a film's efficiency would be 11.9%.", "The order of its spins splits polarisations that the given structure makes alike, so the spread of the onsets is unsure, and the birefringence may owe something to that order."]}, "run_times": {"this_property": ["HSE06 single point with band energies, 2 runs (24 atoms, 12 k-points, bands at 9 k-points, spin-polarised): 20 min each on 32 vCPUs (Intel Xeon).", "PBEsol+U single point, 2 runs (24 atoms, 4 k-points, spin-polarised): 19 s to 5.3 min each on 4 vCPUs (Intel Xeon).", "PBEsol+U search for the lowest filling of the orbitals (24 atoms, 4 k-points, spin-polarised, light settings): 4.8 min on 4 vCPUs (Intel Xeon).", "r²SCAN+rVV10 single point with independent-particle optics, 2 runs (24 atoms, 72 k-points, spin-polarised): 9.3 min (1 k-point for the optics, 85 empty bands) and 84 min (162 empty bands, k·p interpolation between the k-points) on 16 vCPUs (Intel Xeon).", "Together these used 47 vCPU-hours."]}}